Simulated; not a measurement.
{"formula": "Ca6Sn2NF", "space_group": "Fm-3m", "property": "relaxed structure and formation energy", "method": {"name": "r²SCAN", "program": "dft", "known_error": "On compounds other than oxides and halides in our tests, it missed measured formation enthalpies by 0.06 eV per atom and volumes by 1.6% on average. Its competing phases and elements may have used one too. Put on one zero, their energies agreed within 0.13 meV per atom in nine of ten, but about one magnetic run in fifty ended in another state."}, "notes": ["A learned potential took the relaxation's first steps, and DFT finished it. No distortion of lower symmetry was looked for, except any that an order of spins or orbitals brings, so the crystal may be unstable against one.", "The values with spin–orbit coupling rest on a further run, with no atom moved. All the others leave it out.", "The hull is built from a list of measured and predicted phases of these elements, in the same method. Most of those were relaxed by a learned potential and then loosely by DFT, which in a few left the potential's cell as it was.", "Our list of phases has no other structure of this formula, so none was compared.", "The relaxed crystal is itself among the listed phases, one from the Materials Project.", "With spin–orbit coupling a gap in r²SCAN is usually too narrow, so it needn't be nearer the real one than the gap without."], "caution": "Some of these results are doubtful; see the notes after them.", "structure": {"cell": {"a": 9.78}, "sites": [["Ca", "24e", 0.241, 0, 0], ["Sn", "8c", 0.25, 0.25, 0.25], ["N", "4a", 0, 0, 0], ["F", "4b", 0.5, 0.5, 0.5]], "relaxed_in": "r²SCAN", "before_relaxation": {"source": "a calculated one from the Materials Project", "space_group": "Fm-3m", "cell": {"a": 9.844}, "sites": [["Ca", "24e", 0.2407, 0, 0], ["Sn", "8c", 0.25, 0.25, 0.25], ["N", "4a", 0, 0, 0], ["F", "4b", 0.5, 0.5, 0.5]]}}, "values": {"formation_energy_eV_per_atom": -1.442, "energy_above_hull_meV_per_atom": 0, "cohesive_energy_eV_per_atom": 3.91, "band_gap_eV": 0.38, "gap_is_direct": true, "least_direct_gap_eV": 0.38, "density_g_per_cm3": 3.63, "volume_Å3_per_atom": 23.39, "magnetic_order": "none", "formation_energy_with_spin_orbit_eV_per_atom": -1.442, "band_gap_with_spin_orbit_eV": 0.27, "least_direct_gap_with_spin_orbit_eV": 0.27, "dimensions_of_bonding": 3, "is_polar": false, "nearest_neighbours_Å": {"Ca–N": 2.36, "Ca–F": 2.53, "Ca–Sn": 3.46}, "neighbours": {"Ca": "1 N at 2.36 Å, 1 F at 2.53 Å (N–Ca–F 180°), 4 Ca at 3.33 Å and 4 Sn at 3.46 Å", "Sn": "12 Ca at 3.46 Å [cuboctahedron]", "N": "6 Ca at 2.36 Å [NCa₆ octahedron]", "F": "6 Ca at 2.53 Å [FCa₆ octahedron]"}, "lowest_mixture_of_other_formulas": [{"formula": "Ca9Sn3N2", "space_group": "P-3m1", "share_of_atoms": 0.7, "formation_energy_eV_per_atom": -0.92, "structure_is_from": "Alexandria"}, {"formula": "CaF2", "space_group": "Fm-3m", "share_of_atoms": 0.15, "formation_energy_eV_per_atom": -4.245, "structure_is_from": "the Materials Project"}, {"formula": "Ca2Sn", "space_group": "Pnma", "share_of_atoms": 0.15, "formation_energy_eV_per_atom": -0.766, "structure_is_from": "the Materials Project"}], "energy_above_that_mixture_meV_per_atom": -46}, "notes_on_the_results": {"notes": ["With a gap as narrow as this crystal's, r²SCAN can put the wrong valley lowest, as it does in Ge.", "The formation energy is relative to fcc Ca, grey Sn, N₂ molecules and F₂ molecules.", "No moments survive from a start with parallel spins.", "The band gap is direct, at Γ.", "Spin–orbit coupling changes the gap little, and narrows the direct gaps little on average, so the bands are taken not to be inverted by it.", "In r²SCAN, a gap as narrow as this crystal's is often half the real one, or less."]}, "run_times": {"relaxation_and_ground_state": ["The learned potential PET-MAD, first guess at the structure, which DFT may not use (10 atoms): 15 s on 4 vCPUs (Intel Xeon).", "r²SCAN single point, 5 runs (10 atoms): from 6 s (4×4×4 k-mesh, light settings) to 9 s (6×6×6 k-mesh) on 4 vCPUs (AMD EPYC), summing to 38 s.", "r²SCAN relaxation (10 atoms, 5×5×5 k-mesh, 4 steps): 10 s on 4 vCPUs (AMD EPYC).", "r²SCAN single point with band energies, 4 runs (10 atoms, 5×5×5 k-mesh): from 6 s (bands at 2 k-points) to 8 s (bands at 29 k-points) on 4 vCPUs (AMD EPYC), summing to 28 s.", "r²SCAN+SOC single point with band energies (10 atoms, 4×4×4 k-mesh, bands at 7 k-points): 16 s on 4 vCPUs (AMD EPYC).", "r²SCAN+SOC single point with band energies (10 atoms, 4×4×4 k-mesh, with a search for the band edges over many further k-points): 10 s on 16 vCPUs (AMD EPYC).", "Together these used 9.8 vCPU-minutes."]}}